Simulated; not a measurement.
{"formula": "LuMoO4Cl", "space_group": "P-1", "property": "band gap under pressure", "method": {"name": "r²SCAN, from cells of slightly less and more volume with the shape and atoms relaxed, at 0 K", "program": "dft", "known_error": "In our tests of r²SCAN on nine mostly stiff crystals without moments, the gap's dE/d ln V was on average 1.0 eV from the measured one and its dE/dP 7 meV per GPa, though a soft crystal's error per GPa can be many times that."}, "notes": ["The remaining notes are on the crystal's structure and ground state.", "In a wide-gap oxide of Ti, V, Nb, Ta, Mo or W, the gap in r²SCAN is typically 0 to 15% below the measured edge of absorption, by our tests."], "values": {"gap_slope_with_pressure_meV_per_GPa": 21.3, "gap_slope_with_log_volume_eV": -1.53, "least_direct_gap_slope_with_log_volume_eV": -1.02, "hydrostatic_bulk_modulus_GPa": 71.7}, "structure": {"cell": {"a": 5.879, "b": 6.468, "c": 6.848, "alpha": 73.78, "beta": 77.56, "gamma": 70.9}, "sites": [["Lu", "2i", 0.2414, 0.2, 0.3693], ["Mo", "2i", 0.3799, 0.3554, 0.7667], ["O", "2i", 0.0941, 0.5207, 0.6954], ["O", "2i", 0.3537, 0.2483, 0.0318], ["O", "2i", 0.4206, 0.4774, 0.3011], ["O", "2i", 0.4789, 0.1325, 0.6281], ["Cl", "2i", 0.007, 0.0282, 0.7297]], "relaxed_in": "r²SCAN", "starting_structure": "a calculated one from the Materials Project"}, "ground_state": {"method": "r²SCAN", "program": "dft", "energy_above_hull_meV_per_atom": 0, "band_gap_eV": 3.23, "magnetic_order": "none"}, "notes_on_the_results": {"notes": ["With 2% less and more volume (steps of 0.02 in ln V), and the shape and atoms relaxed, the pressure changes by +1.46 and −1.41 GPa, which is a bulk modulus of 71.7 GPa. Each 1% of volume changes a by 0.46%, b by 0.05% and c by 0.46%, and the angles too.", "The r²SCAN gap changes by +34 meV when squeezed and by −27 meV when stretched, so dE/d ln V is −1.53 eV and dE/dP is 21.3 meV per GPa.", "The least direct gap changes by +20 meV when squeezed and by −21 meV when stretched, so its dE/d ln V is −1.02 eV and its dE/dP is 14.3 meV per GPa."]}, "run_times": {"this_property": ["r²SCAN relaxation in a fixed cell, 9 runs (14 atoms, 192 k-points): from 25 s (4 steps) to 65 s (6 steps) on 16 vCPUs (AMD EPYC), summing to 5.5 min.", "r²SCAN single point with band energies, 3 runs (14 atoms, 48 k-points, bands at 70 k-points): 9 to 15 s each on 16 vCPUs (AMD EPYC), summing to 34 s.", "Together these used 97 vCPU-minutes."]}}